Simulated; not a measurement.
{"property": "core-level binding energies and their shifts (XPS)", "surface": "amorphous Al₂O₃ with 7.2 OH per nm²", "species": "BCl3 (boron trichloride), adsorbed whole. Its B is bonded to 1 O of the surface. It accepts 1 hydrogen bond. Within the slab 1 O–H bond opened and 1 O–H bond formed.", "structure_from": "r²SCAN+rVV10 in our DFT code relaxed it, after a search with a learned potential. It's the lowest structure found in which the adsorbate stays whole, and its reactions, which may lead lower, weren't searched for. In that functional it lies at -1.87 eV from the clean slab and the free adsorbate.", "series": ["Core levels after adsorption of chlorinating gases on amorphous Al₂O₃ with 7.2 OH per nm², changing the gas", "Core levels after adsorption of compounds of B on amorphous Al₂O₃ with 7.2 OH per nm², changing the ligands", "Core levels after adsorption of the compounds MCl3 on amorphous Al₂O₃ with 7.2 OH per nm², changing the central atom M", "Core levels after adsorption of BCl3 on hydroxylated amorphous oxides, changing the oxide", "Core levels after adsorption of BCl3 on hydroxylated Al₂O₃, changing its form and face", "Core levels after adsorption of BCl3 on amorphous Al₂O₃, changing how the surface is ended"], "slab": "The slab was cut from a glass that the learned potential PET-MAD-S 1.6 quenched from the melt, and that r²SCAN+rVV10 relaxed to zero stress. Its lower part is held, and carries three split water molecules. That potential placed the water, and annealed the slab, and r²SCAN+rVV10 then chose among several forms. Here its cell has 36 Al, 61 O, 14 H, B and 3 Cl in all, on 1.11 nm², which makes 0.90 of the added species per nm². This is one patch of 1.1 nm² of one glass, whose sites differ from each other and from other patches'. The clean face is metastable, as a rearranged form of a slab of 111 atoms lies about 1.0 eV lower in r²SCAN+rVV10.", "definition": "A binding energy is the energy that takes one electron out of that atom's core shell, with the other electrons relaxed and the nuclei held, as in the main line of an X-ray photoelectron spectrum (XPS). It counts from the clean face's vacuum level, with the substrate's own lines held where they are on the clean face, as spectra are aligned in practice. A measured spectrum counts from the sample's Fermi level, and so lies several eV lower, so it's the distances between the lines here, the substrate's included, that compare with one. A shift is this line less the other, so that a positive one is a higher binding energy. Its initial-state part is the change in the depth of the shell's Kohn–Sham level without a hole, and its final-state part is the rest, which is negative where the hole is better screened. Satellites, multiplets and vibrations are left out.", "method": "Plane-wave PAW DFT in VASP 6.6.1, in r²SCAN, HSE06 and PBEsol, all on that one structure, with a cutoff of 450 eV, real-space projectors, Gaussian smearing of 0.05 eV, the Γ point, and the Coulomb kernel cut off across the vacuum. The PAW files are Al_GW, O, H, B and Cl_GW. Each energy is the difference of two self-consistent total energies, with and without the hole (ΔSCF). The hole is spherical and has no spin, and the rest of the core is frozen. The runs have no spin. The electron leaves the slab. Our own classical correction turns the thin slab, with a hole in every cell, into a thick solid with one hole. It treats the hole as a charge in a layered dielectric (after Komsa and Pasquarello, Phys. Rev. Lett. 110, 095505, 2013), whose permittivity is the slab's own answer to a field in r²SCAN. With a hole the bands' fillings are held, with few or no empty bands, so VASP's warnings of too few bands and of their order are expected. The energy is minimised until a step gains under 3 meV, or for at most 16 steps (twice, if those still gain over 30), in PBEsol from the ground state's orbitals, and then in each other functional from the last one's. That aims at the state which grows out of the ground state, though where the hole pulls an empty level down, electrons can drift into it. Charges are Bader's, from critic2, and count the hole's own. They're only a rough guide to a shift, since a hole makes its atom's basin swell, and the border between two atoms of one element moves easily. So a species' gain of Bader electrons overstates what the hole draws from the slab, most of all where its atom is bonded to the surface. A bond here is a distance within about 0.4 Å of the sum of two covalent radii.", "scale": "The calculation gives only differences, so each functional is made to match one measured line of each element, which no shift depends on: B 1s at 199.98 eV in BCl3 gas (as given by Beach, 1985); Cl 2p3/2 at 207.39 eV in HCl gas (as given by Beach, 1985); O 1s at 539.9 eV in H2O gas (as given by Ozaki et al., 2016); Al 2p3/2 at 72.7 eV from the Fermi level in aluminium (as given by Preobrajenski et al., 2021), with HSE06 made to match r²SCAN on AlCl3 gas instead. ", "known_errors": "Our lab check was on OH, water and small molecules on oxides, half of them on TiO₂. r²SCAN missed 14 measured shifts between two lines of one element in one sample by 0.30 eV on average, or 11% of their mean size (HSE06 by 0.31 eV and PBEsol by 0.29 eV), and by 1.1 at most, and had the right sign in 14 of the 14 of 0.2 eV or more. It missed 4 distances between lines of unlike elements by 0.34 eV on average, or 0.16% (HSE06 by 0.26 eV and PBEsol by 0.53 eV), and by 0.5 at most. That met our own marks. It had no case like this one, with such a species on this sort of substrate, so these values' errors may be larger. The scale of Al is set in a metallic crystal, and carries over to other materials less well. On such scales r²SCAN's binding energies of gases were off from measurements by -0.1 to +0.1 eV for Sn, -1.2 to -0.3 eV for Ti, -1.1 to -0.3 eV for Cr, +0.3 to +0.4 eV for Fe and +0.2 to +0.9 eV for Co (at most 0.3%), and no other element was tested. A distance between such a line and another element's has that error too, and shifts between like compounds should be surer. On the molecules by which we chose the PAW files, r²SCAN's shifts differed on average from those of all-electron PySCF, whose whole core relaxes, by 0.10 eV for B (3%; 5 molecules; 0.12 eV in the final-state part alone), 0.09 eV for Cl (3%; 7 molecules; 0.03 eV in the final-state part alone), 0.03 eV for O (2%; 8 molecules; 0.05 eV in the final-state part alone) and 0.15 eV for Al (6%; 6 molecules; 0.09 eV in the final-state part alone). In tests on a few insulators and semiconductors, a line moved by 0.03 eV on average and 0.16 at most with the holes twice as far apart, at the same coverage (21 holes, in PBEsol); by 0.03 eV on average and 0.10 at most with a thicker slab (9 holes, in PBEsol); by 0.01 eV on average and 0.08 at most with a finer k-mesh (15 holes, in PBEsol); by 0.03 eV on average and 0.13 at most with a cutoff of 600 eV and exact projectors (9 holes, in r²SCAN). Between our thin slabs of one compound, the distance of the substrate's own lines from each other varies by up to about 0.4 eV (0.7 in SrTiO₃). No shift of a surface species from a free molecule was checked against measurements, and such a one also has the error of the face's vacuum level. The lines are for this coverage, and include the field of the species in the other cells. In three PBEsol tests outside metals, a quarter of the coverage moved a line by 0.14 to 0.37 eV, or 14 to 27% of the species' change to the vacuum level. A line also depends on its structure: bonds 0.02 Å shorter moved one molecule's Hf 4f by 0.22 eV.", "substrate": {"about": "Its own lines are of a hole on one atom near the clean slab's middle, which is only 5 Å under its outermost atoms, moved by their initial-state shifts to the mean of that element's atoms there.", "binding_energy_eV": {"Al 2p3/2": {"r²SCAN": 79.2, "HSE06": 79.16, "PBEsol": 78.93}, "O 1s": {"r²SCAN": 536.03, "HSE06": 535.99, "PBEsol": 536.04}}, "standard_deviation_of_those_atoms'_levels_in_r²SCAN_eV": {"Al": 0.38, "O": 0.44}, "electronic_permittivity_in_the_slab's_middle_in_r²SCAN": 2.8, "change_of_the_vacuum_level_from_the_clean_face's_in_r²SCAN_eV": 0.83}, "lines": [{"line": "B 1s", "atom": "B1", "which_is": "B in BCl3, bonded to 3 Cl, and to O of the surface", "atoms_like_it_with_itself": 1, "bond_lengths_ang": {"Cl": [1.83, 1.85, 1.89], "surface O": [1.49]}, "height_over_the_clean_face's_outermost_heavy_atom_ang": 0.6, "binding_energy_eV": {"r²SCAN": 198.09, "HSE06": 198.0, "PBEsol": 198.06}, "shifts": [{"from": "free BCl3's B bonded to 3 Cl", "eV": {"r²SCAN": -1.89, "HSE06": -1.98, "PBEsol": -1.92}, "initial-state_part_in_r²SCAN_eV": -0.88, "final-state_part_in_r²SCAN_eV": -1.01}], "in_r²SCAN": {"bader_charge_without_and_with_the_hole_e": [2.12, 0.94], "species'_gain_of_bader_electrons_with_the_hole": 0.37, "correction_for_the_hole's_images_already_included_eV": 3.09}}, {"line": "Cl 2p3/2", "atom": "Cl2", "which_is": "Cl in BCl3, bonded to B", "atoms_like_it_with_itself": 3, "bond_lengths_ang": {"B": [1.85]}, "hydrogen_bonds": ["accepted from O, 2.43 Å from the H"], "height_over_the_clean_face's_outermost_heavy_atom_ang": 1.6, "binding_energy_eV": {"r²SCAN": 204.19, "HSE06": 204.18, "PBEsol": 204.18}, "shifts": [{"from": "free BCl3's Cl bonded to B", "eV": {"r²SCAN": -2.68, "HSE06": -2.71, "PBEsol": -2.69}, "initial-state_part_in_r²SCAN_eV": -1.7, "final-state_part_in_r²SCAN_eV": -0.98}], "in_r²SCAN": {"bader_charge_without_and_with_the_hole_e": [-0.72, 0.04], "species'_gain_of_bader_electrons_with_the_hole": 0.11, "range_of_the_like_atoms'_initial-state_shifts_from_this_one_eV": [-0.02, 0.16], "correction_for_the_hole's_images_already_included_eV": 3.17}}, {"line": "O 1s", "atom": "O3", "which_is": "surface O bonded to H and Al, and to B of the species", "atoms_like_it_with_itself": 1, "bond_lengths_ang": {"H": [0.97], "Al": [1.86], "species B": [1.49]}, "height_over_the_clean_face's_outermost_heavy_atom_ang": -0.1, "binding_energy_eV": {"r²SCAN": 538.84, "HSE06": 538.82, "PBEsol": 538.75}, "shifts": [{"from": "the substrate's own line", "eV": {"r²SCAN": 2.81, "HSE06": 2.83, "PBEsol": 2.71}, "initial-state_part_in_r²SCAN_eV": 1.95, "final-state_part_in_r²SCAN_eV": 0.86}], "in_r²SCAN": {"bader_charge_without_and_with_the_hole_e": [-1.59, -0.98], "correction_for_the_hole's_images_already_included_eV": 3.0}}, {"line": "O 1s", "atom": "O4", "which_is": "surface O bonded to H and 2 Al", "atoms_like_it_with_itself": 1, "bond_lengths_ang": {"H": [1.0], "Al": [1.79, 1.8]}, "hydrogen_bonds": ["donated to O, 1.74 Å from the H"], "height_over_the_clean_face's_outermost_heavy_atom_ang": -2.5, "binding_energy_eV": {"r²SCAN": 538.11, "HSE06": 538.09, "PBEsol": 537.99}, "shifts": [{"from": "the substrate's own line", "eV": {"r²SCAN": 2.08, "HSE06": 2.1, "PBEsol": 1.95}, "initial-state_part_in_r²SCAN_eV": 1.47, "final-state_part_in_r²SCAN_eV": 0.61}], "in_r²SCAN": {"bader_charge_without_and_with_the_hole_e": [-1.57, -0.93], "correction_for_the_hole's_images_already_included_eV": 2.69}}, {"line": "O 1s", "atom": "O5", "which_is": "surface O bonded to 3 Al", "atoms_like_it_with_itself": 1, "bond_lengths_ang": {"Al": [1.77, 1.79, 1.91]}, "hydrogen_bonds": ["accepted from O, 1.74 Å from the H"], "height_over_the_clean_face's_outermost_heavy_atom_ang": -2.9, "binding_energy_eV": {"r²SCAN": 535.9, "HSE06": 535.86, "PBEsol": 535.96}, "shifts": [{"from": "the substrate's own line", "eV": {"r²SCAN": -0.13, "HSE06": -0.13, "PBEsol": -0.08}, "initial-state_part_in_r²SCAN_eV": -0.22, "final-state_part_in_r²SCAN_eV": 0.09}], "in_r²SCAN": {"bader_charge_without_and_with_the_hole_e": [-1.64, -0.94], "correction_for_the_hole's_images_already_included_eV": 2.69}}], "agreement_of_the_functionals": {"shifts_whose_sign_they_agree_on": 4, "shifts_whose_sign_they_disagree_on": 0, "other_shifts_within_0.1_eV_of_zero_in_one_or_more": 1, "their_mean_span": "0.09 eV, or 5% of the shifts' mean size"}, "clean_face's_top_atoms'_binding_energies_in_r²SCAN_eV": ["O bonded to H and 2 Al, 1.3 Å deep: 537.32", "O bonded to H and 2 Al, 2.4 Å deep: 537.54", "O bonded to H and Al, 0.0 Å deep: 536.31", "O bonded to H and Al, 0.5 Å deep: 537.19", "O bonded to H and 3 Al, 2.9 Å deep: 537.35", "O bonded to 3 Al, 2.8 Å deep: 535.97", "O bonded to 3 Al, 2.8 Å deep: 536.76", "O bonded to 2 Al, 2.5 Å deep: 535.84"], "structure": {"about": "In Å, with z along the outward normal. The atoms with lines are numbered, and the rest of the species and the slab's nearest atoms follow.", "cell_ang": [[10.363, 0.0, 0.0], [-0.074, 10.699, 0.0], [0.0, 0.0, 23.0]], "atoms": ["B1 0.00 0.00 0.00", "Cl2 -0.86 -1.29 1.01", "O3 -1.02 0.84 -0.69", "O4 1.84 1.85 -3.03", "O5 -0.62 1.01 -3.50", "Cl 1.03 1.12 1.02", "Cl 1.05 -0.85 -1.32", "H -0.91 1.77 -0.46", "H 0.94 1.46 -2.87", "Al -1.41 2.51 -4.02", "Al -0.37 -0.66 -4.12", "Al 1.50 3.53 -3.55", "Al 2.74 0.66 -4.04", "Al -2.01 0.62 -2.25", "O -1.76 -1.06 -2.94", "H -2.09 -2.94 -0.27", "O -2.49 2.31 -2.47", "O -0.20 3.66 -3.27", "H 3.13 -2.42 -1.99", "O 3.72 1.72 -5.02", "O -1.39 -0.57 -5.64", "O 1.52 -0.41 -4.58", "O -3.51 -0.29 -1.53", "O -1.05 2.69 -5.88", "O 2.73 4.67 -2.98", "O 1.71 3.77 -5.28", "O 4.30 0.03 -3.35", "O -3.52 1.20 -4.62", "O 3.16 -2.55 -2.96", "H -4.13 -0.01 -0.86", "O -2.62 -3.21 -1.03"]}, "run_times": ["the ground state of a slab in VASP, in PBEsol and then r²SCAN and then HSE06, with its answer to a field (115 atoms): 492 s on 16 vCPUs (Intel Xeon).", "a core hole of a slab in VASP, in PBEsol and then r²SCAN and then HSE06, 5 runs (115 atoms): 306 to 439 s each on 16 vCPUs (AMD EPYC, Intel Xeon)."]}